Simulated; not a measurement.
{"formula": "Rb3TlO2", "space_group": "Pmmn", "property": "effective masses", "method": {"name": "r²SCAN+rVV10 without spin–orbit coupling or phonons, as the bare bands' conductivity masses, averaged over each edge's carriers at 300 K", "program": "The DFT code and BoltzTraP2 26.3.1", "known_error": "We have no test on bands as narrow as its holes', whose masses depend strongly on the functional, and whose real carriers often hop as small polarons, while in our tests the electrons' masses of 12 semiconductors were 8% off HSE06's."}, "notes": ["A carrier's mass is the harmonic mean over directions.", "The distance to the next band is the least at one k-point, among the states within 0.1 eV of the edge.", "Spin–orbit coupling on its heavy atoms can change the masses markedly.", "Values are capped at 50 mₑ. A heavier mass is only rough, and the interpolation's noise can make it far too light.", "Coordinates of k are in the reciprocal axes of the conventional cell.", "The remaining notes are on the crystal's structure and ground state.", "The gap in r²SCAN+rVV10 is typically 20 to 30% too narrow, by our tests."], "values": {"electron_mass_mₑ": 0.88, "electron_masses_by_direction_mₑ": {"along a": 0.33, "along c": 3.0, "along b": "over 50"}, "electron_density_of_states_mass_mₑ": 3.4, "effective_density_of_conduction_states_at_300_K_per_cm3": 1.6e+20, "conduction_bottom_at": "zone-boundary point k = (0.5, 0, 0)", "distance_to_the_next_conduction_band_eV": 0.0, "hole_mass_mₑ": 4.2, "hole_masses_by_direction_mₑ": {"along a": 1.5, "along b": 26, "along c": 32}, "hole_density_of_states_mass_mₑ": 9.9, "effective_density_of_valence_states_at_300_K_per_cm3": 7.8e+20, "valence_top_at": "zone-boundary point k = (0.5, 0.5, 0.5)", "distance_to_the_next_valence_band_eV": 0.0}, "structure": {"origin_choice": 2, "cell": {"a": 4.143, "b": 12.452, "c": 6.271}, "sites": [["Rb", "2a", 0.25, 0.25, 0.0671], ["Rb", "4e", 0.25, 0.5101, 0.7573], ["Tl", "2b", 0.25, 0.75, 0.3799], ["O", "4e", 0.25, 0.6207, 0.1406]], "relaxed_in": "r²SCAN+rVV10", "starting_structure": "a calculated one from the Alexandria database"}, "ground_state": {"method": "r²SCAN+rVV10", "program": "dft", "energy_above_hull_meV_per_atom": 0, "magnetic_order": "none"}, "notes_on_the_results": {"notes": ["Electrons, whose edge lies at the zone-boundary point k = (0.5, 0, 0): 0.33 mₑ along a, 3.02 along c and 81 along b, with a harmonic mean of 0.88. Their density-of-states mass, with all bands and valleys, is 3.41 mₑ. Two bands meet at the edge, to within 5 meV.", "Two bands meet at the valence top, to within 5 meV.", "The remaining notes are on the crystal's structure and ground state.", "The crystal's relaxation began in space group P-1 with 12 atoms in the primitive cell, and ended within 0.03 Å of the higher symmetry of space group Pmmn."]}, "run_times": {"this_property": ["r²SCAN+rVV10 single point with band energies, 5 runs (12 atoms, 30 k-points): from 8 s (bands at 266 k-points) to 22 s (bands at 320 k-points) on 16 vCPUs, summing to 69 s.", "r²SCAN+rVV10 single point with band energies (12 atoms, 30 k-points, bands at 2 k-points): 13 s on 4 vCPUs (Intel Xeon).", "BoltzTraP2, band interpolation and Boltzmann transport (12 atoms, 6 bands, 569 irreducible k-points): 8 s on 4 vCPUs (Intel Xeon).", "Together these used 20 vCPU-minutes."]}}